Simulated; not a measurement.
{"formula": "Y2(SO4)3", "space_group": "R-3c", "property": "Seebeck coefficient against doping and temperature", "of": {"carriers": "electrons"}, "method": {"name": "Boltzmann equation at a constant relaxation time, on HSE06's bands with spin–orbit coupling", "program": "The DFT code and BoltzTraP2 26.3.1", "known_error": "In our only tests with gaps over 1 eV in r²SCAN, on three oxides and TiCoSb, whose gaps reach 2.2 eV, it fell short of all 14 measured coefficients, typically by a third. Our tests had bands that were fitted to HSE06's levels at fewer k-points."}, "notes": ["Each mass is that of one parabolic band with as many electrons and the same conductivity or Seebeck coefficient.", "The values without an axis are for grains of all orientations side by side.", "While one sign of carrier conducts, the coefficient depends on how the relaxation time changes with energy, and not on its length. The second set of values has scattering in proportion to the density of states, which in doped crystals missed measurements by more, nearly always falling short, and sometimes had the wrong sign.", "The highest power factor is sought among the dopings of 10¹⁷ to 10²¹ per cm³ that give the coefficient the carriers' own sign, and leave the Fermi level within 0.5 eV of the gap.", "Doping only moves the Fermi level in the static crystal's bands, which is crude at 10²¹ per cm³. Phonon drag and polarons are left out, and whether the crystal can be so doped or so heated isn't calculated.", "The remaining notes are on the crystal's structure and ground state.", "The gap in r²SCAN is typically 20 to 30% too narrow, by our tests."], "caution": "Some of these results are doubtful; see the notes after them.", "values": {"net_doping_per_cm3": [1e+18, 1e+19, 1e+20, 1e+21], "seebeck_coefficient_microvolt_per_K": {"300 K": [-659, -462, -273, null], "600 K": [-787, -589, -392, -207], "900 K": [-852, -653, -456, -264]}, "seebeck_coefficient_with_scattering_by_density_of_states_microvolt_per_K": {"300 K": [-527, -329, null, null], "600 K": [-658, -459, -261, null], "900 K": [-725, -526, -328, null]}, "seebeck_coefficient_by_axis_microvolt_per_K": {"a": {"300 K": [-651, -454, -267, -108], "600 K": [null, null, null, null], "900 K": [null, null, null, null]}, "c": {"300 K": [-668, -471, null, null], "600 K": [null, null, null, null], "900 K": [null, null, null, null]}}, "conductivity_over_relaxation_time_1e18_per_ohm_m_s": {"300 K": [0.0056, 0.055, 0.5, null], "600 K": [null, null, null, null], "900 K": [null, null, null, null]}, "conductivity_over_relaxation_time_by_axis_1e18_per_ohm_m_s": {"a": {"300 K": [0.0048, 0.047, 0.42, 2.4], "600 K": [null, null, null, null], "900 K": [null, null, null, null]}, "c": {"300 K": [0.0072, 0.072, null, null], "600 K": [null, null, null, null], "900 K": [null, null, null, null]}}, "fermi_level_above_the_conduction_band_bottom_eV": {"300 K": [-0.13, -0.07, -0.01, 0.06], "600 K": [-0.36, -0.24, -0.12, 0.0], "900 K": [-0.6, -0.42, -0.24, -0.05]}, "conductivity_mass_in_electron_masses": {"300 K": [5.0, 5.1, 5.7, null], "600 K": [null, null, null, null], "900 K": [null, null, null, null]}, "seebeck_mass_in_electron_masses": {"300 K": [null, null, null, null], "600 K": [4.9, 4.9, 4.9, 5.1], "900 K": [5.3, 5.3, 5.3, 5.5]}, "highest_power_factor_over_relaxation_time_1e10_W_per_m_K2_s": {"300 K": null, "600 K": null, "900 K": null}, "doping_at_that_power_factor_per_cm3": {"300 K": null, "600 K": null, "900 K": null}, "seebeck_coefficient_at_that_power_factor_microvolt_per_K": {"300 K": null, "600 K": null, "900 K": null}, "gap_of_these_bands_eV": 7.78}, "structure": {"cell": {"a": 9.215, "c": 23.733}, "sites": [["Y", "12c", 0, 0, 0.1433], ["S", "18e", 0.2844, 0, 0.25], ["O", "36f", 0.0278, 0.207, 0.2], ["O", "36f", 0.0308, 0.2158, 0.908]], "relaxed_in": "r²SCAN", "starting_structure": "a calculated one from the Materials Cloud three-dimensional crystals database, as copied in the data set Massive Atomic Diversity"}, "ground_state": {"method": "r²SCAN", "program": "dft", "energy_above_hull_meV_per_atom": 0, "magnetic_order": "none"}, "notes_on_the_results": {"notes": ["The electrons are so heavy that they may hop rather than move in bands, which the calculation assumes.", "HSE06's levels were calculated at every k-point. A rough fit to them, from r²SCAN's bands, served only to choose the first of those k-points.", "The bands have a gap of 7.78 eV, against a gap of 6.58 eV in r²SCAN with spin–orbit coupling.", "Within 0.3 eV of their bottom, the conduction bands have minima at Γ (one valley), at a point near k = (0.31, 0, 0.19) (one valley, 0.05 eV higher), at a point near k = (0, 0, 1) (2 valleys, 0.07 eV higher), at the zone-boundary point k = (0.5, 0, 0.5) (3 valleys, 0.09 eV higher) and further off at other points. Here k is in the reciprocal axes of the conventional cell. Valleys with a barrier of under 15 meV between them count as one. Where two bands cross, the interpolation can make the crossing look like a valley.", "The sums count the calculated bands' states within 1.2 eV of the band edges, with BoltzTraP2's limit on the Fermi function's argument (fd._FD_XMAX) set to 60. For the second set, our script finds the mean squared velocity at each energy in bins of 0.005 meV, on up to eight randomly shifted k-meshes.", "BoltzTraP2 interpolated the bands from 22 k-points that symmetry leaves distinct, and misses further points near the edges by about 6 meV. As a check, the sums were repeated with those further points in the interpolation, with other random shifts. That changes the given tables of Seebeck coefficients and conductivities by 10% or less, with a coefficient's size taken as at least 86 μV/K and at most 500. Any that it changes by over 10%, or doesn't give, is null, as is an axis's coefficient wherever its conductivity is. So is any mass or power factor that rests on one, or itself changes by over 10%, or whose best doping isn't settled."]}, "run_times": {"this_property": ["r²SCAN+SOC single point with band energies, 4 runs (34 atoms, 16 k-points): from 10 s (bands at 3 k-points) to 25 s (bands at 13 k-points) on 16 vCPUs, summing to 64 s.", "r²SCAN+SOC single point with band energies (34 atoms, 16 k-points, bands at 52 k-points): 83 s on 16 vCPUs (Intel Xeon).", "Gaussian-process model of a hybrid's correction to the bands, 4 runs: 1 to 3 s each on 4 vCPUs, summing to 8 s.", "HSE06+SOC single point with band energies, 5 runs (34 atoms, 2×2×2 k-mesh, light settings): from 78 s (bands at 6 k-points) to 2.8 min (bands at 8 k-points) on 32 vCPUs (AMD EPYC), summing to 10 min.", "HSE06+SOC single point with band energies, 5 runs (34 atoms, 2×2×2 k-mesh, light settings): from 2.9 min (bands at 3 k-points) to 30 min (bands at 29 k-points) on 32 vCPUs (Intel Xeon), summing to 51 min.", "BoltzTraP2, band interpolation and Boltzmann transport, 2 runs (34 atoms, 32 bands): 32 s (22 irreducible k-points) and 34 s (50 irreducible k-points) on 4 vCPUs (AMD EPYC).", "BoltzTraP2, band interpolation and search for valleys (34 atoms, 32 bands, 22 irreducible k-points): 3 s on 4 vCPUs (AMD EPYC).", "Together these used 34 vCPU-hours."]}}